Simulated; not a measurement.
{"formula": "Sc2PdPt2Zn", "space_group": "Ibam", "property": "relaxed structure and formation energy", "method": {"name": "r²SCAN", "program": "our DFT code", "known_error": "On alloys and other crystals with few anions or none in our tests, it missed measured formation enthalpies by 0.05 eV per atom and volumes by 1.5% on average. Its competing phases and elements may have used any of our builds. Put on one zero, their energies agreed within 0.13 meV per atom in nine of ten, but about one magnetic run in fifty ended in another state."}, "notes": ["A learned potential took the relaxation's first steps, and DFT finished it. No distortion of lower symmetry was looked for, except any that an order of spins or orbitals brings, so the crystal may be unstable against one.", "The values with spin–orbit coupling rest on a further run, with no atom moved. All the others leave it out. In our tests on six compounds, our DFT code and VASP differed by 0.01 eV per atom on average in the coupling's effect on the formation energy.", "The hull is built from a list of measured and predicted phases of these elements, in the same method. Most of those were relaxed by a learned potential and then loosely by DFT, which in a few left the potential's cell as it was.", "In our tests the cohesive energies of 22 transition metals missed by 0.4 eV per atom on average, and a compound carries its elements' errors in proportion.", "The states at the Fermi level are averaged over about 0.1 eV.", "The formation energy is relative to hcp Sc (ferromagnetic in r²SCAN, unlike the real metal; the moments lower that metal by about 40 meV per Sc atom), fcc Pd (ferromagnetic in r²SCAN, unlike the real metal; the moments lower that metal by about 10 meV per Pd atom), fcc Pt and hcp Zn.", "Our list of phases has no other structure of this formula, so none was compared."], "structure": {"cell": {"a": 5.387, "b": 14.137, "c": 5.47}, "sites": [["Sc", "8j", 0.2167, 0.1746, 0], ["Pd", "4a", 0, 0, 0.25], ["Pt", "8j", 0.2148, 0.3648, 0], ["Zn", "4b", 0.5, 0, 0.25]], "relaxed_in": "r²SCAN", "before_relaxation": {"source": "a calculated one from the Alexandria database", "space_group": "Ibam", "cell": {"a": 5.435, "b": 14.193, "c": 5.51}, "sites": [["Sc", "8j", 0.2134, 0.1736, 0], ["Pd", "4a", 0, 0, 0.25], ["Pt", "8j", 0.2124, 0.3631, 0], ["Zn", "4b", 0.5, 0, 0.25]]}}, "values": {"formation_energy_eV_per_atom": -0.996, "energy_above_hull_meV_per_atom": 82, "cohesive_energy_eV_per_atom": 5.16, "band_gap_eV": 0.0, "states_at_fermi_level_per_eV_per_atom": 0.46, "unenhanced_sommerfeld_coefficient_mJ_per_K2_per_mol_of_atoms": 1.08, "density_g_per_cm3": 10.39, "volume_Å3_per_atom": 17.36, "magnetic_order": "none", "formation_energy_with_spin_orbit_eV_per_atom": -0.974, "band_gap_with_spin_orbit_eV": 0.0, "states_at_fermi_level_with_spin_orbit_per_eV_per_atom": 0.46, "dimensions_of_bonding": 3, "is_polar": false, "nearest_neighbours_Å": {"Pt–Zn": 2.62, "Pd–Zn": 2.69, "Sc–Pt": 2.69}, "neighbours": {"Sc": "5 Pt at 2.69 to 2.82 Å, 2 Pd at 3.05 Å, 2 Zn at 3.21 Å and 6 Sc (2 at 3.44, 2 at 3.49 and 2 at 3.60 Å)", "Pd": "2 Zn at 2.69 Å, 2 Pd at 2.73 Å, 4 Pt at 2.81 Å and 4 Sc at 3.05 Å [distorted cuboctahedron]", "Pt": "2 Zn at 2.62 Å, 5 Sc at 2.69 to 2.82 Å and 2 Pd at 2.81 Å", "Zn": "4 Pt at 2.62 Å, 2 Pd at 2.69 Å, 2 Zn at 2.73 Å and 4 Sc at 3.21 Å [cuboctahedron]"}, "shortest_distances_of_other_pairs_Å": {"Pt–Pt": 3.58}, "lowest_mixture_of_other_formulas": [{"formula": "ScPt", "space_group": "Cmcm", "share_of_atoms": 0.667, "formation_energy_eV_per_atom": -1.32, "structure_is_from": "OQMD"}, {"formula": "PdZn", "space_group": "P4/mmm", "share_of_atoms": 0.333, "formation_energy_eV_per_atom": -0.596, "structure_is_from": "the Materials Project"}], "energy_above_that_mixture_meV_per_atom": 82}, "notes_on_the_results": {"notes": ["The ScPt in the mixture lies 15 meV per atom below a measured form, which is in space group Pm-3m (COD 1523662).", "No lower state came from starting with parallel or opposed spins."]}, "run_times": {"relaxation_and_ground_state": ["The learned potential PET-MAD, first guess at the structure, which DFT may not use (12 atoms): 9 s on 4 vCPUs (AMD EPYC).", "Our DFT code, r²SCAN single point, 8 runs (12 atoms): from 15 s (147 k-points, light settings) to 44 s (147 k-points, spin-polarised, light settings) on 4 vCPUs (Intel Xeon), summing to 3.8 min.", "Our DFT code, r²SCAN single point, 4 runs: from 6 s (12 atoms, 147 k-points, spin-polarised, light settings) to 37 s (24 atoms, 80 k-points, spin-polarised, light settings) on 16 vCPUs, summing to 62 s.", "Our DFT code, r²SCAN relaxation (12 atoms, 200 k-points, 6 steps): 20 s on 16 vCPUs (Intel Xeon).", "Our DFT code, r²SCAN single point with band energies (12 atoms, 200 k-points, bands at 184 k-points): 10 s on 16 vCPUs (AMD EPYC).", "Our DFT code, r²SCAN single point with density of states (12 atoms, 128 k-points, 1,024-point k-mesh for the density of states): 9 s on 16 vCPUs (AMD EPYC).", "Our DFT code, r²SCAN+SOC single point with density of states (12 atoms, 128 k-points, 1,024-point k-mesh for the density of states): 28 s on 16 vCPUs (AMD EPYC).", "Together these used 50 vCPU-minutes."]}}